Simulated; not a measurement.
{"formula": "Ca2CuGa3", "space_group": "Pmm2", "property": "relaxed structure and formation energy", "method": {"name": "r²SCAN", "program": "dft", "known_error": "On alloys and other crystals with few anions or none in our tests, it missed measured formation enthalpies by 0.05 eV per atom and volumes by 1.5% on average. Its competing phases and elements may have used any of our builds. Put on one zero, their energies agreed within 0.13 meV per atom in nine of ten, but about one magnetic run in fifty ended in another state."}, "notes": ["A learned potential took the relaxation's first steps, and DFT finished it. No distortion of lower symmetry was looked for, except any that an order of spins or orbitals brings, so the crystal may be unstable against one.", "The hull is built from a list of measured and predicted phases of these elements, in the same method. Most of those were relaxed by a learned potential and then loosely by DFT, which in a few left the potential's cell as it was.", "In our tests the cohesive energies of 22 transition metals missed by 0.4 eV per atom on average, and a compound carries its elements' errors in proportion.", "The states at the Fermi level are averaged over about 0.1 eV.", "A label such as Ca1 counts that element's sites, in the structure's order.", "The formation energy is relative to fcc Ca, fcc Cu and α-Ga."], "values": {"formation_energy_eV_per_atom": -0.478, "energy_above_hull_meV_per_atom": 18, "cohesive_energy_eV_per_atom": 3.24, "band_gap_eV": 0.0, "states_at_fermi_level_per_eV_per_atom": 0.4, "unenhanced_sommerfeld_coefficient_mJ_per_K2_per_mol_of_atoms": 0.95, "density_g_per_cm3": 4.65, "volume_Å3_per_atom": 21.01, "magnetic_order": "none", "dimensions_of_bonding": 3, "is_polar": true, "nearest_neighbours_Å": {"Cu–Ga": 2.48, "Ga–Ga": 2.55, "Ca–Ga": 3.1, "Ca–Cu": 3.13}, "neighbours": {"Ca1": "2 Cu at 3.14 Å and 10 Ga (4 at 3.15, 4 at 3.17 and 2 at 3.28 Å)", "Ca2": "8 Ga (2 at 3.10, 4 at 3.15 and 2 at 3.24 Å) and 4 Cu at 3.13 Å", "Cu": "3 Ga at 2.48 Å and 6 Ca (4 at 3.13 and 2 at 3.14 Å)", "Ga1": "1 Cu at 2.48 Å, 2 Ga at 2.55 Å and 6 Ca (4 at 3.15 and 2 at 3.28 Å)", "Ga2": "2 Cu at 2.48 Å, 1 Ga at 2.58 Å and 6 Ca (2 at 3.10 and 4 at 3.15 Å)", "Ga3": "3 Ga (2 at 2.55 and 1 at 2.58 Å) and 6 Ca (4 at 3.17 and 2 at 3.24 Å)"}, "shortest_distances_of_other_pairs_Å": {"Ca–Ca": 3.82, "Cu–Cu": 3.82}, "lowest_mixture_of_other_formulas": [{"formula": "CaGa2", "space_group": "P6_3/mmc", "share_of_atoms": 0.5, "formation_energy_eV_per_atom": -0.601, "structure_is_from": "the Materials Project"}, {"formula": "CaCuGa", "space_group": "Imm2", "share_of_atoms": 0.5, "formation_energy_eV_per_atom": -0.389, "structure_is_by_analogy": true}], "energy_above_that_mixture_meV_per_atom": 17}, "structure": {"cell": {"a": 3.823, "b": 4.318, "c": 7.636}, "sites": [["Ca", "1a", 0, 0, 0], ["Ca", "1b", 0, 0.5, 0.4866], ["Cu", "1c", 0.5, 0, 0.3267], ["Ga", "1c", 0.5, 0, 0.6513], ["Ga", "1d", 0.5, 0.5, 0.1663], ["Ga", "1d", 0.5, 0.5, 0.8285]], "relaxed_in": "r²SCAN", "before_relaxation": {"source": "a calculated one from the Alexandria database", "space_group": "Pmm2", "cell": {"a": 3.73, "b": 4.409, "c": 7.787}, "sites": [["Ca", "1a", 0, 0, 0], ["Ca", "1b", 0, 0.5, 0.4835], ["Cu", "1c", 0.5, 0, 0.3239], ["Ga", "1c", 0.5, 0, 0.6475], ["Ga", "1d", 0.5, 0.5, 0.1658], ["Ga", "1d", 0.5, 0.5, 0.8267]]}}, "notes_on_the_results": {"notes": ["The crystal lies 18 meV per atom above another structure of this formula, one from Alexandria in space group Cm. That structure has a formation energy of −0.496 eV per atom and 20.2 Å³ per atom, and is listed with 6 atoms in its primitive cell. On its own mesh of k-points, that structure's gap is zero in r²SCAN.", "No moments survive from a start with parallel spins."]}, "run_times": {"relaxation_and_ground_state": ["The learned potential PET-MAD, first guess at the structure, which DFT may not use (6 atoms): 17 s on 4 vCPUs (AMD EPYC).", "r²SCAN single point, 4 runs (6 atoms): from 7 s (252 k-points, light settings) to 21 s (700 k-points) on 4 vCPUs (Intel Xeon), summing to 51 s.", "r²SCAN relaxation (6 atoms, 320 k-points, 5 steps): 20 s on 4 vCPUs (Intel Xeon).", "r²SCAN relaxation (6 atoms, 700 k-points, 6 steps): 24 s on 16 vCPUs (Intel Xeon).", "r²SCAN single point with band energies (6 atoms, 392 k-points, bands at 296 k-points): 11 s on 16 vCPUs (AMD EPYC).", "Together these used 15 vCPU-minutes."]}}